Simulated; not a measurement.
{"title": "A matched pair for the selective deposition of HfO₂: HfCl₄, with aniline as the inhibitor, on Cu(100) and on SiO₂", "precursor": "HfCl₄ [hafnium tetrachloride]", "inhibitor": "aniline", "series": ["Selective deposition: HfCl₄ [hafnium tetrachloride], after aniline, on two surfaces. The first is each member in turn, and the second is amorphous SiO₂ with 4.1 OH per nm²"], "method": "Plane-wave PAW DFT, on periodic slabs. Learned potentials quenched any glass and proposed the poses and paths, and r²SCAN+rVV10 refined the lowest, so it gives the structures, bond lengths and charges. The other functionals' energies are single points on those structures, with hybrids only where the slab has a gap. A lower pose or path may exist, and only a few sorts of first reaction were searched. On a layer those were up to three sorts at what is left of the surface, and one attack on the inhibitor.", "known_errors": "Such calculations failed our test of whether they predict a measured selectivity. A kinetic rule, which we fixed beforehand, turned their energies into a call of growth on one surface, on the other, or with no selectivity. It was right for 22 of 50 published cases (44%), where always saying “no selectivity” is right for 25. Of the 25 selective cases it got 6 and had 3 backwards, and it called 9 of the other 25 selective. Where all the functionals agreed it was right for 19 of 38. On 24 further cases it got 11, as does that same guess. This tests the slabs, the energies and that rule together, and says nothing of any one energy's accuracy. The simpler comparisons of rates that are given here weren't tested themselves, and neither they nor the methods' agreement should be read as a forecast of whether or where a film grows. Each surface is one small, ideal patch, which is taken to stay as it is. A rate is that of the most reactive site that was found, however scarce, so a face with few such sites can seem as reactive as one with many. Steps, grain boundaries, dirt, later reactions, the precursor's decomposition in the gas and the growth of nuclei are left out, so a ratio of first steps' rates isn't a film's selectivity. This method's transition states missed our check against measurements: r²SCAN+rVV10 put 18 of 19, mostly of small molecules on silicon and metals, lower against the gas than experiments do, and was off by 0.38 eV on average (76% of their mean size, or 3.7 decades in a rate at 250 °C), and rev-vdW-DF2 by 0.30 eV (59%). A second check judged r²SCAN+rVV10's mean errors by pass marks that we fixed beforehand. Its measurements are mostly of small molecules, and its desorptions mostly of weakly bound ones, near 200 K. The 55 free-energy barriers to desorption from metals were 22% off, mostly too high, which passes, but is no better than guessing one value for all (rev-vdW-DF2 was 30% off, mostly too low, and misses). Without Au and Ag r²SCAN+rVV10's error is 32%, which would miss. The 31 on bare oxides and graphite were 18% off, which passes (rev-vdW-DF2 was 29% off, and misses). The 20 prefactors of desorption were 1.5 decades off, mostly too high, which only just passes, but is no better than guessing one value for all. The 16 free-energy barriers to a first reaction on metals were 26% off, mostly too low, which misses (rev-vdW-DF2 was 26% off, mostly too low, and misses). The 14 free-energy barriers to a layer's decomposition on metals were 51% off, mostly too high, which misses, and is no better than guessing one value for all (rev-vdW-DF2 was 50% off, and misses). The worst was four times too high, in a perfect layer that left its fragments no free site, and 3 more layers gave no value. The 10 chances that a precursor reacts at a collision were 4.2 decades off, too high in 8, which misses, and is no better than guessing one value for all (rev-vdW-DF2 was 4.0 decades off, too high in 8, and misses). About half of those references are our estimates from the dose that saturates a face, whereas the calculation is for its best site. The 12 chances that H₂ or CH₄ reacts at a collision with a metal were 1.6 decades off, too high in 12, which passes (rev-vdW-DF2 was 1.0 decades off, too high in 10, and passes). The 43 full layers' densities were 27% off, which misses. On metals the outcome was right for 42 of 43 molecules that react on heating, and 18 of 27 that leave whole, which misses. Another 5 of its slowest cases hadn't ended. No rate was checked for a precursor of Mo, Ru or Hf, on a native oxide, or for any precursor on a layer. The SiO₂ slab isn't in its lowest form. The values here count from the slab as it was prepared, unless they say otherwise.", "definitions": "Energies are electronic ones, in eV, with no zero-point term. A binding energy, a top and a reaction energy count from the surface and the molecule apart, and are negative where they lie lower. A reaction's top is its highest saddle, or what stands in for one, and its products may lie higher still. Its barrier is that top above the whole molecule's bound state, as it's given. No barrier was searched between that state and the gas or a path's start, so the desorption barrier is taken as the binding's size. A reaction's values are those of the site where its path was followed, and its product may lie lower at another. A table of the fastest reaction's rates takes each method's own fastest at each temperature. But on a layer each reaction's way in from the gas was followed too, and gives the top where it's the harder step. A star marks what is bound to the surface, and ·H a molecule or ligand that has taken up a hydrogen.", "rates": {"about": "Rates are by transition-state theory, from each named method's energies on r²SCAN+rVV10's structures, with a value for each temperature. The spread is the range of the methods' logarithms. rev-vdW-DF2 and optB88-vdW are close kin, so their agreement shows little. Gases are ideal, with their translation, rigid rotation, symmetry number and spin. Calculated vibrations are r²SCAN+rVV10's harmonic ones, of the whole molecule and of the surface's light atoms that it engages. A small imaginary one counts as real, and any under 50 cm⁻¹ is raised to that. Vibrations from the clean face are r²SCAN+rVV10's harmonic ones for the same sort of state without the inhibitor, so they leave out any entropy that crowding takes. Estimated vibrations come from a rule of ours, which turns a gas's rigid motions into soft vibrations and is fitted to calculated ones, so their prefactors are only typical ones. On 919 calculated states, most of them outside that fit, it misses the free energy's thermal part by 12% on average (about 13-fold in a rate at 280 °C), and by far more with bulky ligands, so it's shifted to match a like calculated state where there is one. Every site is taken to cover 0.2 nm², to match the calculated one, to ignore its neighbours and to trap each molecule that strikes it while it's empty. Desorption follows from that by detailed balance. “At once” marks a constant over kT/h, about 10¹³ s⁻¹, where this theory fails and no spread is given. A reaction's rate is how fast an unreacted site is converted for good, if that were its only reaction. A product can fall back until its by-product leaves, or until a further step uses it up, which is assumed to take a second. Only the time that a site spends unreacted is counted, so a rate can exceed that step's. An H atom that splits off an arriving molecule on a metal is assumed not to return. The rate includes the wait for a molecule, so it can't exceed the collisions, and methods that all reach that limit may still differ on the barrier. Tunnelling, other conformers and a weakly bound molecule's free gliding are left out, so the spread isn't the whole error. These are single steps on an ideal face, and not rates of growth.", "celsius": [150, 250, 350], "pressures_Pa": {"precursor": 10, "inhibitor": 100}}, "surfaces": {"Cu(100)": {"is": "bare Cu(100)", "work_function_eV": {"r²SCAN+rVV10": 4.66}}, "SiO₂": {"is": "amorphous SiO₂ with 4.1 OH per nm²", "note": "This is one patch of 1.5 nm² of one glass, whose sites differ from each other and from other patches'. It has strained small rings, and hollows about 5 Å deep.", "slab's_band_edges_from_the_vacuum_eV": {"r²SCAN+rVV10": {"highest_filled": -8.15, "lowest_empty": -1.93}, "HSE06-D3(BJ)": {"highest_filled": -9.09, "lowest_empty": -1.75}}}}, "precursor_on_the_clean_surfaces": {"Cu(100)": {"cell": "1.01 nm², 64 atoms before the gas, 4×4 k-points and 510 eV", "whole_molecule": {"held_by": "5 bonds between its Hf and the face's Cu and 4 bonds between its Cl and the face's Cu", "shortest_distances_Å": {"its Hf to the face's Cu": 2.42, "its Cl to the face's Cu": 2.42}, "its_most_stretched_bond": "Hf–Cl, by 7%", "bader_charge_of_the_bound_molecule_e": -0.44, "binding_energy_eV": {"r²SCAN+rVV10": -1.71, "rev-vdW-DF2": -1.09, "optB88-vdW": -1.16, "spread": "0.62 eV (36%)"}, "vibrations": "calculated", "desorption": {"log10_prefactor_per_second_at_250_C": 17.0, "log10_rate_constant_per_second": {"r²SCAN+rVV10": [-2.1, 1.6, 4.1], "rev-vdW-DF2": [5.3, 7.6, 9.1], "optB88-vdW": [4.5, 6.9, 8.5], "spread": [7.4, 6.0, 5.0]}}}, "fastest_reaction_by_r²SCAN+rVV10_at_250_C": {"equation": "HfCl₄ → HfCl₃* + Cl*", "doubts": ["Some of these results are doubtful; see the notes after them."], "sort": "scission of its Hf–Cl bond", "lengths_at_its_top_Å": {"Hf–Cl, parting": 3.28}, "bader_charge_of_the_gas's_atoms_at_its_end_e": -0.3, "barrier_eV": {"r²SCAN+rVV10": 0.35, "rev-vdW-DF2": 0.28, "optB88-vdW": 0.31, "spread": "0.07 eV (20%)"}, "top_eV": {"r²SCAN+rVV10": -1.36, "rev-vdW-DF2": -0.81, "optB88-vdW": -0.85, "spread": "0.55 eV (40%)"}, "reaction_energy_eV": {"r²SCAN+rVV10": -1.44, "rev-vdW-DF2": -0.89, "optB88-vdW": -0.94, "spread": "0.55 eV (38%)"}, "vibrations": "calculated", "log10_prefactor_per_second_at_250_C": 13.5, "notes_on_the_results": {"doubts": ["By r²SCAN+rVV10 at 250 °C its product mostly falls back, so its rate rests on the assumed further step, and would be higher if that is quicker, as when its parts move apart on the metal or one of them desorbs."]}}, "log10_rate_of_the_fastest_reaction_per_site_per_second": {"r²SCAN+rVV10": [-2.1, -1.5, -1.4], "rev-vdW-DF2": [-2.4, -4.2, -5.5], "optB88-vdW": [-1.9, -3.7, -5.0], "spread": [0.5, 2.7, 4.1]}}, "SiO₂": {"cell": "1.45 nm², 101 atoms before the gas, 1×1 k-points and 540 eV", "whole_molecule": {"held_by": "2 bonds between its Hf and the face's O and 2 hydrogen bonds between its Cl and the face's H", "shortest_distances_Å": {"its Hf to the face's O": 2.32, "its Cl to the face's H": 2.36}, "its_most_stretched_bond": "Hf–Cl, by 6%", "bader_charge_of_the_bound_molecule_e": -0.04, "binding_energy_eV": {"r²SCAN+rVV10": -1.32, "rev-vdW-DF2": -1.03, "optB88-vdW": -1.28, "HSE06-D3(BJ)": -1.36, "ωB97M-V": -1.44, "spread": "0.41 eV (31%)"}, "vibrations": "calculated", "desorption": {"log10_prefactor_per_second_at_250_C": 17.4, "log10_rate_constant_per_second": {"r²SCAN+rVV10": [3.0, 5.7, 7.6], "rev-vdW-DF2": [6.4, 8.5, 9.9], "optB88-vdW": [3.5, 6.2, 8.0], "HSE06-D3(BJ)": [2.5, 5.4, 7.3], "ωB97M-V": [1.6, 4.6, 6.7], "spread": [4.8, 3.9, 3.2]}}}, "fastest_reaction_by_r²SCAN+rVV10_at_250_C": {"equation": "O–H* + HfCl₄ → O–HfCl₃* + HCl", "sort": "exchange of its Cl with the face's O–H", "lengths_at_its_top_Å": {"O–H, parting": 1.39, "H–Cl, forming": 1.43, "Hf–O, forming": 2.1}, "barrier_eV": {"r²SCAN+rVV10": 0.59, "rev-vdW-DF2": 0.57, "optB88-vdW": 0.59, "HSE06-D3(BJ)": 0.63, "ωB97M-V": 0.72, "spread": "0.15 eV (25%)"}, "top_eV": {"r²SCAN+rVV10": -0.73, "rev-vdW-DF2": -0.47, "optB88-vdW": -0.69, "HSE06-D3(BJ)": -0.73, "ωB97M-V": -0.72, "spread": "0.26 eV (36%)"}, "reaction_energy_with_the_by_product_in_the_gas_eV": {"r²SCAN+rVV10": -0.56, "rev-vdW-DF2": -0.43, "optB88-vdW": -0.59, "HSE06-D3(BJ)": -0.66, "ωB97M-V": -0.67, "spread": "0.24 eV (43%)"}, "desorption_barrier_of_the_by_product_eV": {"r²SCAN+rVV10": 0.5, "rev-vdW-DF2": 0.4, "optB88-vdW": 0.49, "HSE06-D3(BJ)": 0.43, "ωB97M-V": 0.49, "spread": "0.10 eV (20%)"}, "vibrations": "calculated", "log10_prefactor_per_second_at_250_C": 12.5}, "log10_rate_of_the_fastest_reaction_per_site_per_second": {"r²SCAN+rVV10": [4.2, 4.1, 4.0], "rev-vdW-DF2": [4.1, 3.7, 3.1], "optB88-vdW": [4.2, 4.1, 4.0], "HSE06-D3(BJ)": [4.2, 4.1, 4.0], "ωB97M-V": [4.1, 4.1, 4.0], "spread": [0.1, 0.4, 0.9]}}}, "inhibitor_on_the_clean_surfaces": {"Cu(100)": {"cell": "1.01 nm², 64 atoms before the gas, 4×4 k-points and 510 eV", "whole_molecule": {"held_by": "3 bonds between its C and the face's Cu and 1 bond between its N and the face's Cu", "shortest_distances_Å": {"its C to the face's Cu": 2.2, "its N to the face's Cu": 2.22}, "bader_charge_of_the_bound_molecule_e": -0.14, "binding_energy_eV": {"r²SCAN+rVV10": -1.43, "rev-vdW-DF2": -0.93, "optB88-vdW": -0.91, "spread": "0.52 eV (36%)"}, "vibrations": "calculated", "desorption": {"log10_prefactor_per_second_at_250_C": 17.7, "log10_rate_constant_per_second": {"r²SCAN+rVV10": [1.3, 4.4, 6.6], "rev-vdW-DF2": [7.2, 9.2, 10.6], "optB88-vdW": [7.5, 9.5, 10.8], "spread": [6.2, 5.1, 4.2]}}}, "fastest_reaction_by_r²SCAN+rVV10_at_250_C": {"equation": "aniline → NHPh* + H*, by N–H scission", "doubts": ["Some of these results are doubtful; see the notes after them."], "sort": "scission of its N–H bond", "lengths_at_its_top_Å": {"N–H, parting": 1.69}, "bader_charge_of_the_gas's_atoms_at_its_end_e": -0.92, "barrier_eV": {"r²SCAN+rVV10": 1.2, "rev-vdW-DF2": 1.18, "optB88-vdW": 1.2, "spread": "0.02 eV (2%)"}, "reaction_energy_eV": {"r²SCAN+rVV10": -1.32, "rev-vdW-DF2": -0.63, "optB88-vdW": -0.55, "spread": "0.77 eV (58%)"}, "vibrations": "calculated", "log10_prefactor_per_second_at_250_C": 12.9, "notes_on_the_results": {"doubts": ["By r²SCAN+rVV10 at 250 °C its H could return within a second, so its rate holds only if that H is carried off."]}}, "log10_rate_of_the_fastest_reaction_per_site_per_second": {"r²SCAN+rVV10": [1.0, 3.2, 3.6], "rev-vdW-DF2": [-0.6, -0.4, -0.3], "optB88-vdW": [-1.2, -0.9, -0.7], "spread": [2.2, 4.1, 4.3]}, "other_reactions": [{"equation": "aniline → C₆H₆N* + H*, by C–H scission", "r²SCAN+rVV10": {"reaction_energy_eV": -0.84}}]}, "SiO₂": {"cell": "1.45 nm², 101 atoms before the gas, 1×1 k-points and 540 eV", "whole_molecule": {"held_by": "1 hydrogen bond between its N and the face's H", "shortest_distances_Å": {"its N to the face's H": 1.73}, "bader_charge_of_the_bound_molecule_e": 0.11, "binding_energy_eV": {"r²SCAN+rVV10": -1.13, "rev-vdW-DF2": -1.03, "optB88-vdW": -1.3, "HSE06-D3(BJ)": -1.16, "ωB97M-V": -1.17, "spread": "0.27 eV (24%)"}, "vibrations": "calculated", "desorption": {"log10_prefactor_per_second_at_250_C": 17.4, "log10_rate_constant_per_second": {"r²SCAN+rVV10": [5.1, 7.5, 9.0], "rev-vdW-DF2": [6.3, 8.5, 9.9], "optB88-vdW": [3.1, 5.8, 7.7], "HSE06-D3(BJ)": [4.7, 7.2, 8.8], "ωB97M-V": [4.7, 7.1, 8.7], "spread": [3.2, 2.7, 2.2]}}}, "fastest_reaction_by_r²SCAN+rVV10_at_250_C": {"equation": "OH* + aniline → NHPh* + H₂O", "doubts": ["Some of these results are doubtful; see the notes after them."], "sort": "condensation of its N–H with the face's O–H group", "lengths_at_its_top_Å": {"N–H, parting": 1.34, "O–H, parting": 1.34, "Si–N, forming": 1.85, "H–O, forming": 1.18}, "barrier_eV": {"r²SCAN+rVV10": 1.66, "rev-vdW-DF2": 1.54, "optB88-vdW": 1.68, "HSE06-D3(BJ)": 1.67, "ωB97M-V": 1.8, "spread": "0.26 eV (16%)"}, "desorption_barrier_of_the_by_product_eV": {"r²SCAN+rVV10": 0.5, "rev-vdW-DF2": 0.38, "optB88-vdW": 0.46, "HSE06-D3(BJ)": 0.39, "ωB97M-V": 0.47, "spread": "0.12 eV (24%)"}, "vibrations": "calculated", "log10_prefactor_per_second_at_250_C": 11.8, "notes_on_the_results": {"doubts": ["An approximate top stands in for its transition state, so its rate is rough.", "Its top is a saddle that a separate search of ours found, and wasn't converged again here."]}}, "log10_rate_of_the_fastest_reaction_per_site_per_second": {"r²SCAN+rVV10": [-6.4, -4.9, -4.1], "rev-vdW-DF2": [-5.8, -4.7, -4.0], "optB88-vdW": [-6.5, -3.6, -3.0], "HSE06-D3(BJ)": [-6.5, -4.7, -4.0], "ωB97M-V": [-8.1, -5.9, -5.0], "spread": [2.3, 2.3, 2.0]}, "other_reactions": [{"equation": "aniline → NHPh* + H*, by N–H scission, opening one of the face's Si–O bonds", "r²SCAN+rVV10": {"reaction_energy_eV": -0.46}, "notes_on_the_results": {"doubts": ["At 250 °C its product mostly falls back."]}}]}}, "inhibitor_layers": {"Cu(100)": {"form": "a layer of C₆H₆N from aniline, held by N–Cu and C–Cu bonds (aniline → C₆H₆N* + ½ H₂)", "molecules_in_the_cell": 4, "molecules_per_nm2": 3.9, "height_Å": 5.8, "bonds_to_the_face": {"N–Cu": {"for_each_molecule": 2.0, "mean_Å": 2.01}, "C–Cu": {"for_each_molecule": 0.2, "mean_Å": 2.32}}, "share_of_the_face_hidden_from_above": 0.94, "widest_opening_from_above_Å": 1.2, "widest_opening_with_one_missing_Å": 2.9, "energy_of_adding_the_first_eV": {"r²SCAN+rVV10": -0.98, "rev-vdW-DF2": -0.5, "optB88-vdW": -0.54, "spread": "0.48 eV (49%)"}}, "SiO₂": {"form": "a layer of C₆H₆N from aniline, held by N–Si bonds, in place of some of the face's OH (aniline + OH* → C₆H₆N* + H₂O)", "molecules_in_the_cell": 5, "molecules_per_nm2": 3.4, "height_Å": 3.9, "bonds_to_the_face": {"N–Si": {"mean_Å": 1.7}}, "hydrogen_bonds": {"the face's O–H to its N": {"for_each_molecule": 0.2, "mean_Å": 1.78}, "its N–H to the face's O": {"for_each_molecule": 0.2, "mean_Å": 2.17}}, "share_of_the_face_hidden_from_above": 0.81, "widest_opening_from_above_Å": 3.2, "widest_opening_with_one_missing_Å": 4.3, "energy_of_adding_the_first_eV": {"r²SCAN+rVV10": 0.11, "rev-vdW-DF2": 0.12, "optB88-vdW": -0.07, "HSE06-D3(BJ)": -0.05, "ωB97M-V": 0.0, "spread": "0.19 eV (173%)"}, "notes_on_the_results": {"doubts": ["By r²SCAN+rVV10 this form wouldn't be taken up in 100 s at 100 Pa and then stay for a second, between 100 and 300 °C, so the layer may not form.", "At 200 °C, with the inhibitor at 100 Pa and what it gives off at 0.1 Pa, this layer's free energy is about 0.4 eV a cell above that of a layer of 1 molecule, by r²SCAN+rVV10 and a lone molecule's thermal terms. So it would fill only with more of the inhibitor, or less of that gas."]}}}, "precursor_on_a_full_layer": {"Cu(100)": {"cell": "1.01 nm², with 116 atoms in the slab and its layer, 2×2 k-points and a cutoff of 510 eV", "not_searched": ["The products of an attack at the N that anchors the inhibitor, with a ligand going to the face's Cu didn't keep their bonds as DFT relaxed them."], "whole_molecule": {"held_by": "no bond or hydrogen bond, going by distances", "shortest_distances_Å": {"its Hf to an inhibitor's C": 3.14}, "height_of_its_Hf_above_the_undisturbed_layer's_highest_heavy_atom_Å": 1.3, "bader_charge_of_the_bound_molecule_e": -0.05, "binding_energy_eV": {"r²SCAN+rVV10": -0.64, "rev-vdW-DF2": -0.52, "optB88-vdW": -0.74, "spread": "0.22 eV (34%)"}, "vibrations": "estimated", "desorption": {"log10_prefactor_per_second_at_250_C": 16.5, "log10_rate_constant_per_second": {"r²SCAN+rVV10": [10.2, 11.4, 12.2], "rev-vdW-DF2": [11.6, 12.5, "at once"], "optB88-vdW": [8.9, 10.4, 11.4], "spread": [2.7, 2.1, null]}}}, "fastest_reaction_by_r²SCAN+rVV10_at_250_C": {"equation": "HfCl₄ → HfCl₃* + Cl*", "doubts": ["Some of these results are doubtful; see the notes after them."], "sort": "scission of its Hf–Cl bond", "lengths_at_its_top_Å": {"Hf–Cl, parting": 3.46}, "barrier_eV": {"r²SCAN+rVV10": 0.59, "rev-vdW-DF2": 0.83, "optB88-vdW": 0.91, "spread": "0.32 eV (54%)"}, "top_eV": {"r²SCAN+rVV10": -0.05, "rev-vdW-DF2": 0.3, "optB88-vdW": 0.17, "spread": "0.35 eV"}, "reaction_energy_eV": {"r²SCAN+rVV10": -0.55, "rev-vdW-DF2": -0.38, "optB88-vdW": -0.63, "spread": "0.25 eV (45%)"}, "vibrations": "from the clean face and estimated", "log10_prefactor_per_second_at_250_C": 12.9, "notes_on_the_results": {"doubts": ["By r²SCAN+rVV10 at 250 °C its product mostly falls back, so its rate rests on the assumed further step, and would be higher if that is quicker.", "The search moved inhibitors by up to 2.7 Å across the face, and the energies include that. No barrier to those moves was calculated, so the layer may block more than this shows."]}}, "log10_rate_of_the_fastest_reaction_per_site_per_second": {"r²SCAN+rVV10": [-6.4, -7.5, -8.2], "rev-vdW-DF2": [-8.5, -9.2, -9.6], "optB88-vdW": [-5.4, -6.7, -7.5], "spread": [3.1, 2.5, 2.1]}}, "SiO₂": "It wasn't calculated, since this layer isn't shown to stay at any of these temperatures, by any of the methods."}, "precursor_on_a_layer_with_one_molecule_missing": {"Cu(100)": {"cell": "1.01 nm², with 103 atoms in the slab and its layer, 2×2 k-points and a cutoff of 510 eV", "doubts": ["Some of these results are doubtful; see the notes after them."], "not_searched": ["No further reaction was searched, since in the learned potential the precursor reacts freely with the face itself."], "whole_molecule": {"held_by": "bonding of its Hf to an inhibitor's N, bonding of its Cl to the face's Cu and hydrogen bonding of its Cl to an inhibitor's H", "shortest_distances_Å": {"its Cl to the face's Cu": 2.46, "its Hf to an inhibitor's N": 2.08}, "height_of_its_Hf_above_the_undisturbed_layer's_highest_heavy_atom_Å": -1.5, "bader_charge_of_the_bound_molecule_e": -0.16, "binding_energy_eV": {"r²SCAN+rVV10": -1.8, "rev-vdW-DF2": -1.52, "optB88-vdW": -1.83, "spread": "0.31 eV (17%)"}, "vibrations": "estimated", "desorption": {"log10_prefactor_per_second_at_250_C": 16.6, "log10_rate_constant_per_second": {"r²SCAN+rVV10": [-4.1, -0.1, 2.6], "rev-vdW-DF2": [-0.7, 2.6, 4.9], "optB88-vdW": [-4.4, -0.4, 2.3], "spread": [3.7, 3.0, 2.6]}}}, "fastest_reaction_by_r²SCAN+rVV10_at_250_C": {"equation": "HfCl₄ → HfCl₃* + Cl*", "doubts": ["Some of these results are doubtful; see the notes after them."], "sort": "scission of its Hf–Cl bond", "lengths_at_its_top_Å": {"Hf–Cl, parting": 3.64}, "barrier_eV": {"r²SCAN+rVV10": 0.68, "rev-vdW-DF2": 0.59, "optB88-vdW": 0.66, "spread": "0.09 eV (13%)"}, "top_eV": {"r²SCAN+rVV10": -1.11, "rev-vdW-DF2": -0.92, "optB88-vdW": -1.17, "spread": "0.25 eV (23%)"}, "reaction_energy_eV": {"r²SCAN+rVV10": -1.23, "rev-vdW-DF2": -1.01, "optB88-vdW": -1.23, "spread": "0.22 eV (18%)"}, "vibrations": "from the clean face and estimated", "log10_prefactor_per_second_at_250_C": 13.1, "notes_on_the_results": {"doubts": ["By r²SCAN+rVV10 at 250 °C its product mostly falls back, so its rate rests on the assumed further step, and would be higher if that is quicker, as when its parts move apart on the metal or one of them desorbs."]}}, "log10_rate_of_the_fastest_reaction_per_site_per_second": {"r²SCAN+rVV10": [-6.5, -5.1, -4.2], "rev-vdW-DF2": [-5.9, -4.6, -4.6], "optB88-vdW": [-6.9, -5.4, -4.4], "spread": [1.0, 0.8, 0.4]}, "notes_on_the_results": {"doubts": ["The search moved inhibitors by up to 2.9 Å across the face, and the energies include that. No barrier to those moves was calculated, so the layer may block more than this shows."]}}, "SiO₂": "It wasn't calculated, since this layer isn't shown to stay at any of these temperatures, by any of the methods."}, "comparison": {"about": "These are calculated steps on ideal slabs, and no forecast of whether or where a film grows, even where the methods agree. A rule that we built on such steps called 22 of 50 published cases of selective deposition rightly (44%), where always saying “no selectivity” gets 25. What follows comes from the same states as the rates above. The precursor's uptake is how often an empty site gains it for at least a second. Where the bound molecule stays that long, every collision is assumed to count, less any that a calculated saddle before that state turns back. Otherwise it's the collisions times the chance of its likeliest reaction that leaves its central atom there. It has a range where a product can fall back or carry that atom off, or where the whole molecule, if it ignored its neighbours, would fill most sites but leaves within a second, as the further step that uses that state up takes a second or no time. Where r²SCAN+rVV10 has a by-product leave within that second, its calculated exit is the further step, and gives no range. By our own criterion the inhibitor stays where a lone molecule takes the layer's form within 100 s at 100 Pa, and then can't return to the gas within a second. A form that loses an H to a metal, or an acidic one to a bare metallic nitride's N or a metal's adsorbed O (whose hop to the metal is assumed), stays instead unless it's over 0.2 eV uphill in free energy, with that H adsorbed or gone as H₂ at 0.1 Pa, and always where we lack the H's energy. The layer is then taken to be complete, unless heat removes one of its molecules, or takes one over the top of a scission on a metal (other than a β hydrogen's), within a second, which may only thin it, and the precursor then has no rate. Nor has it where a form that wouldn't last crosses such a top, or loses one of two fragments other than H, sooner than it returns to the gas. Otherwise, where no form stays the surface is taken to be clean, though a few molecules may still break there, and where only another form does, whose layer wasn't calculated, the precursor has no rate. A layer is full by our own cut-off on what a further molecule gains, and a missing molecule's site is as it was before the inhibitor came. Further bonds, cross-links and reactions of a molecule's leftover ligands are left out, and only a few sorts of loss were searched. A form that has given off a by-product is assumed not to return, though on a hydroxylated oxide it might, by taking a neighbouring OH's proton.", "the_inhibitor's_fate": {"Cu(100)": {"note": "These leave out its decomposition, which has no calculated rate.", "r²SCAN+rVV10": ["stays unless it decomposes", "stays unless it decomposes", "stays unless it decomposes"], "rev-vdW-DF2": ["stays unless it decomposes", "stays unless it decomposes", "stays only if its by-product can't return"], "optB88-vdW": ["stays unless it decomposes", "stays unless it decomposes", "stays unless it decomposes"]}, "SiO₂": {"r²SCAN+rVV10": ["reacts too slowly to stay", "reacts too slowly to stay", "reacts too slowly to stay"], "rev-vdW-DF2": ["reacts too slowly to stay", "reacts too slowly to stay", "reacts too slowly to stay"], "optB88-vdW": ["reacts too slowly to stay", "reacts too slowly to stay", "reacts too slowly to stay"], "HSE06-D3(BJ)": ["reacts too slowly to stay", "reacts too slowly to stay", "reacts too slowly to stay"], "ωB97M-V": ["reacts too slowly to stay", "reacts too slowly to stay", "reacts too slowly to stay"]}}, "log10_of_the_precursor's_uptake_on_Cu(100)_over_that_on_SiO₂": {"without the inhibitor": {"r²SCAN+rVV10": [0.0, "-3.1 to 0.0", "-5.1 to 0.0"], "rev-vdW-DF2": ["-6.5 to 0.1", "-7.9 to 0.4", "-8.5 to 1.0"], "optB88-vdW": ["-5.9 to 0.0", "-7.8 to 0.0", "-9.0 to 0.1"], "spread": [6.5, 4.8, 3.9]}}, "at_250_C": {"the inhibitor": "By r²SCAN+rVV10, on Cu(100) the inhibitor stays unless it decomposes, and on SiO₂ it reacts too slowly to stay. On Cu(100) the layer's form lasts only if the H that it loses is carried off. On Cu(100) no rate is given for the layer's loss by heat or H₂O. On SiO₂ the inhibitor would react in about 10^4.9 s, so a longer dose or a slightly lower barrier would leave some of it. On SiO₂ the inhibitor's own barrier is rough, as its top is no saddle.", "without the inhibitor": "By r²SCAN+rVV10, on Cu(100) the precursor is taken up by reacting (HfCl₄ → HfCl₃* + Cl*), at about 10^1 s⁻¹, or at about 10^4 s⁻¹ if the whole molecule, which fills most sites but leaves within a second, is used up at once. On Cu(100) that uptake is an empty site's, but most sites hold the whole molecule, and so react at about 10^-1 s⁻¹. On SiO₂ the precursor is taken up by reacting (O–H* + HfCl₄ → O–HfCl₃* + HCl), at about 10^4 s⁻¹. Its calculated uptake is left undecided between the two by all 3 methods. It's over 1 s⁻¹ on both by r²SCAN+rVV10."}}, "run_times": {"about": "Measured hours of all the calculations that this pair draws on, most of which other records share. A card is a GPU.", "programs": ["dft", "dft", "PET-MAD-S 1.6.0", "simple-dftd3 1.7"], "r²SCAN+rVV10": {"core_hours": 637.91}, "rev-vdW-DF2": {"core_hours": 54.3}, "optB88-vdW": {"core_hours": 60.62}, "HSE06-D3(BJ)": {"core_hours": 2.75, "card_hours": 0.1}, "ωB97M-V": {"core_hours": 6.97, "card_hours": 0.2}, "searches, and other runs": {"core_hours": 275.96, "card_hours": 0.18}}}